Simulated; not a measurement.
{"material": "amorphous Si₉₃H₇ at 2.303 g/cm³", "family": "covalent amorphous films", "design": {"base": "Si", "second": "H", "second_percent": 7, "third": null, "third_percent": 0, "fourth": null, "fourth_percent": 0, "packing": 100}, "nominal_atomic_percent": {"H": 7.0, "Si": 93.0}, "method": "One cell of this glass, which learned potentials quenched from the melt and DFT then relaxed. One cell's values scatter about the glass's. Springs hindered gas molecules from forming while it was hot, and where there is Si they also hinder any O from bonding to C or H. The density is an input. So fast a quench leaves far more dangling bonds than a real film has, and the composition may really crystallise or unmix. VASP then calculated the cells in r²SCAN+rVV10 at one k-point, without spin. A cell counts as relaxed if no force is over 0.15 eV/Å. A learned potential proposes how the ions follow a strain or a field, and directions in which it slides are pinned. That can leave one cell's modulus a fifth too high. The moduli are Voigt's averages, an upper bound. Neighbours are counted within 0.4 Å of the sum of their covalent radii but not across four-membered rings, and their means are over the atoms other than hydrogen. The mean bond length averages each kind of bond's median, and leaves out bonds to hydrogen. The formation energy is from the elements' crystals and molecules, whose runs had their own cutoff and k-meshes, with no correction. The electrons' responses are plain r²SCAN's. The spectrum is of independent electrons on a finer mesh, with the empty bands raised by HSE06's shift. The index is at 633 nm, from ε∞ in a finite field, with that spectrum's dispersion. A defect's absorption can pull a cell's index below √ε∞.", "check_against_measurements": {"summary": "Against measurements on deposited films, at their measured densities, this method's mean error, and its root-mean-square error in a change, were: Young's modulus 15% high and 31% (9 cases, and 4 with no value); index 31% high and 76% (10 cases, and 7 with no value); dielectric constant κ 4% low and 23% (13 cases, and 1 with no value). Over amorphous materials of all sorts, they were 1% high and 2% for 50 bond lengths, and 1% high and 13% for 53 coordination numbers. The index did no better than predicting no change. No formation energy or thermal conductivity was compared.", "properties": {"Young's modulus": {"bar": "missed, with an error in a change of 31%, against a bar of 22% and 143% for predicting no change", "least_change_taken_as_resolved": "37%"}, "dielectric constant κ": {"bar": "missed, with an error in a change of 23%, against a bar of 15% and 40% for predicting no change", "least_change_taken_as_resolved": "27%"}, "mean bond length": {"bar": "missed, with an error in a change of 2.7% among films, against a bar of 2% and 22% for predicting no change", "least_change_taken_as_resolved": "4%"}, "mean coordination number": {"bar": "missed, with an error in a change of 13% (15% among films), against a bar of 10% and 69% for predicting no change", "least_change_taken_as_resolved": "17%"}}, "failed": {"refractive index": "an error in a change of 76%, against a bar of 3.5% and 18% for predicting no change"}}, "atoms_in_the_cell": {"H": 8, "Si": 100}, "density_g_per_cm3": 2.303, "youngs_modulus_gpa": 109.154, "mean_coordination": 4.0, "mean_bond_length_angstrom": 2.349, "formation_energy_ev_per_atom": 0.259, "pressure_gpa": 1.776, "bulk_modulus_gpa": 75.211, "shear_modulus_gpa": 43.38, "failures": [], "structure_from_the_learned_potential": {"cubic_cell_side_angstrom": 12.664, "positions_angstrom": {"H": [[6.005, 12.273, 7.571], [8.603, 1.744, 11.366], [8.875, 10.544, 6.243], [5.808, 11.047, 5.355], [5.572, 0.767, 0.865], [5.641, 1.726, 4.426], [4.893, 12.388, 3.147], [4.548, 2.792, 2.164]], "Si": [[11.106, 6.025, 4.406], [7.038, 6.66, 9.006], [9.327, 4.6, 4.469], [10.648, 2.136, 11.773], [11.424, 10.065, 4.837], [0.644, 8.045, 1.945], [4.293, 11.154, 2.562], [9.952, 0.36, 8.281], [8.634, 11.818, 9.772], [7.501, 0.796, 11.007], [2.654, 5.088, 0.976], [8.589, 2.829, 1.914], [3.848, 6.169, 7.185], [0.824, 7.618, 5.698], [4.085, 1.84, 10.258], [3.772, 4.179, 10.288], [0.249, 10.014, 3.037], [11.153, 5.576, 0.281], [7.583, 5.139, 12.173], [1.737, 2.044, 5.447], [12.206, 2.49, 6.187], [6.519, 4.184, 6.543], [7.749, 9.34, 11.315], [11.866, 11.554, 1.568], [6.303, 10.429, 0.07], [5.43, 9.707, 5.903], [1.205, 0.699, 11.579], [0.715, 8.954, 12.364], [4.346, 6.529, 0.163], [9.684, 10.711, 11.689], [11.958, 9.699, 9.079], [7.128, 8.125, 5.663], [0.128, 4.568, 5.23], [0.666, 4.748, 12.433], [10.637, 8.023, 7.876], [1.725, 5.445, 10.504], [6.29, 2.127, 9.531], [1.007, 11.29, 0.086], [11.334, 9.118, 11.256], [1.445, 12.554, 4.735], [3.093, 0.534, 8.63], [10.965, 6.005, 9.031], [8.846, 3.564, 6.487], [6.017, 9.557, 2.259], [3.504, 10.947, 9.34], [10.91, 1.25, 4.607], [8.825, 0.264, 4.349], [6.787, 0.011, 0.434], [11.229, 7.931, 5.661], [4.284, 10.383, 11.542], [2.158, 7.393, 3.733], [10.53, 3.036, 3.184], [10.459, 6.934, 11.134], [3.038, 5.267, 3.236], [6.521, 1.006, 7.462], [4.362, 4.087, 8.044], [9.601, 10.416, 1.482], [8.108, 7.054, 11.025], [9.463, 4.215, 8.652], [1.514, 5.731, 6.783], [7.501, 4.639, 3.014], [9.19, 10.718, 4.777], [3.26, 11.641, 0.548], [4.845, 7.548, 8.92], [12.526, 0.47, 3.149], [10.505, 2.308, 9.449], [7.727, 6.419, 1.479], [5.178, 9.777, 8.218], [1.653, 9.399, 9.014], [1.562, 3.572, 3.715], [5.3, 4.53, 12.097], [5.726, 6.229, 5.711], [4.097, 8.065, 11.122], [10.232, 0.1, 0.282], [3.436, 2.186, 6.958], [1.892, 7.798, 10.682], [0.414, 4.986, 8.696], [7.117, 4.294, 8.89], [3.413, 1.135, 12.331], [9.328, 8.098, 2.005], [1.72, 9.454, 6.727], [5.594, 7.291, 1.948], [8.279, 8.248, 7.744], [0.244, 11.235, 6.237], [0.123, 2.498, 12.567], [0.022, 2.609, 2.228], [3.321, 9.031, 5.109], [5.345, 5.571, 3.533], [9.472, 3.898, 0.064], [3.985, 3.109, 0.816], [8.522, 0.465, 1.919], [11.998, 11.901, 8.27], [5.43, 2.215, 5.826], [2.414, 10.71, 3.806], [7.953, 9.085, 3.656], [0.886, 0.742, 9.256], [7.359, 9.976, 9.08], [12.553, 2.701, 8.487], [8.614, 1.203, 6.514], [11.304, 6.855, 2.234]]}}, "structure_relaxed_by_dft": {"cubic_cell_side_angstrom": 12.664, "positions_angstrom": {"H": [[6.038, 12.305, 7.526], [8.45, 1.87, 11.312], [8.853, 10.531, 6.274], [5.867, 11.061, 5.315], [5.578, 0.752, 0.916], [5.573, 1.749, 4.371], [4.918, 12.379, 3.159], [4.502, 2.8, 2.219]], "Si": [[11.159, 6.066, 4.402], [7.03, 6.667, 8.99], [9.441, 4.592, 4.401], [10.602, 2.151, 11.741], [11.437, 10.069, 4.882], [0.688, 8.036, 1.96], [4.311, 11.142, 2.575], [9.942, 0.363, 8.28], [8.589, 11.852, 9.78], [7.416, 0.832, 10.984], [2.617, 5.102, 1.002], [8.613, 2.78, 1.904], [3.909, 6.112, 7.229], [0.855, 7.635, 5.782], [4.021, 1.834, 10.295], [3.643, 4.171, 10.398], [0.235, 10.003, 3.064], [11.106, 5.548, 0.316], [7.55, 5.129, 12.173], [1.785, 2.062, 5.482], [12.223, 2.498, 6.159], [6.723, 4.166, 6.366], [7.734, 9.327, 11.335], [11.885, 11.533, 1.568], [6.29, 10.423, 0.076], [5.463, 9.734, 5.889], [1.216, 0.685, 11.568], [0.73, 8.945, 12.383], [4.311, 6.535, 0.16], [9.687, 10.704, 11.698], [11.939, 9.697, 9.127], [7.13, 8.105, 5.66], [0.164, 4.569, 5.2], [0.614, 4.728, 12.476], [10.633, 8.028, 7.898], [1.634, 5.435, 10.541], [6.188, 2.182, 9.455], [1.015, 11.286, 0.084], [11.326, 9.085, 11.306], [1.487, 12.561, 4.789], [3.085, 0.531, 8.62], [10.919, 5.987, 9.028], [9.002, 3.552, 6.399], [6.026, 9.539, 2.265], [3.491, 10.958, 9.358], [10.955, 1.257, 4.545], [8.87, 0.242, 4.347], [6.774, 0.011, 0.42], [11.256, 7.941, 5.693], [4.281, 10.38, 11.535], [2.181, 7.406, 3.795], [10.589, 3.037, 3.103], [10.452, 6.905, 11.147], [3.06, 5.277, 3.26], [6.528, 1.049, 7.409], [4.337, 4.071, 8.221], [9.609, 10.433, 1.482], [8.093, 7.039, 11.02], [9.371, 4.216, 8.616], [1.547, 5.697, 6.789], [7.547, 4.605, 3.029], [9.198, 10.693, 4.813], [3.262, 11.621, 0.569], [4.856, 7.582, 8.912], [12.598, 0.448, 3.145], [10.449, 2.333, 9.429], [7.704, 6.39, 1.479], [5.166, 9.813, 8.203], [1.631, 9.391, 9.03], [1.607, 3.555, 3.704], [5.273, 4.533, 12.122], [5.754, 6.189, 5.703], [4.099, 8.055, 11.106], [10.262, 0.107, 0.232], [3.519, 2.201, 6.989], [1.88, 7.783, 10.687], [0.374, 4.985, 8.685], [6.97, 4.305, 8.708], [3.407, 1.128, 12.375], [9.306, 8.081, 1.975], [1.765, 9.499, 6.753], [5.571, 7.286, 1.934], [8.277, 8.242, 7.739], [0.249, 11.248, 6.279], [0.094, 2.465, 12.545], [0.066, 2.571, 2.203], [3.347, 9.078, 5.115], [5.372, 5.567, 3.517], [9.429, 3.894, 0.052], [3.97, 3.122, 0.854], [8.535, 0.403, 1.895], [11.982, 11.897, 8.309], [5.469, 2.274, 5.765], [2.408, 10.727, 3.796], [7.967, 9.067, 3.656], [0.879, 0.762, 9.25], [7.342, 9.975, 9.093], [12.507, 2.701, 8.476], [8.648, 1.214, 6.5], [11.324, 6.882, 2.228]]}}, "run_times": ["melt and quenches on learned NEPs in LAMMPS, and an anneal on PET-MAD-S 1.6, 6 runs (102 to 108 atoms): 3,976 to 4,289 s each on 4 vCPUs (AMD EPYC).", "r²SCAN+rVV10 relaxation in VASP, 6 runs (102 to 108 atoms): 186 to 433 s each on 16 vCPUs (AMD EPYC, Intel Xeon).", "r²SCAN response to a field in VASP, 2 runs (106 to 107 atoms): 1,450 to 1,461 s each on 16 vCPUs (AMD EPYC).", "r²SCAN+rVV10 force constants in VASP, 2 runs (106 to 107 atoms): 306 to 317 s each on 16 vCPUs (AMD EPYC, Intel Xeon).", "r²SCAN+rVV10 elastic constants in VASP, 6 runs (102 to 108 atoms): 610 to 842 s each on 16 vCPUs (AMD EPYC).", "HSE06 levels in VASP, 4 runs (102 to 107 atoms): 78 to 95 s each on 16 vCPUs (AMD EPYC, Intel Xeon).", "r²SCAN optical spectrum in VASP, 4 runs (102 to 107 atoms): 237 to 364 s each on 16 vCPUs (AMD EPYC).", "r²SCAN response to a field in VASP, with no result, 2 runs: 36 to 45 s each on 16 vCPUs (AMD EPYC)."]}